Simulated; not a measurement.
{"fragment": "AlHI2", "formula": "AlHI2", "face": "Cu(111)", "about": "Part of a network of reactions for the thermal atomic layer deposition of Cu on itself. The slab was cut from the crystal at rev-vdW-DF2's lattice (a = 3.608 Å), and is 6.2 Å thick, with its lowest 50% of atoms held. In rev-vdW-DF2's tests of this slab with Cl, CO and an adatom, a finer k-mesh than the energies' moved an energy of adsorption by up to 0.02 eV (1.4%), a wider cell (where the site was the same) by 0.03 eV (2.2%), and more held layers by 0.04 eV (3.0%), where the percentages are of those energies' mean size.", "method": "Plane-wave PAW DFT. rev-vdW-DF2 made the structures and vibrations, from starts that learned potentials proposed, and r²SCAN+rVV10, optB88-vdW and RPBE are single points on those structures. optB88-vdW is close kin to rev-vdW-DF2, so their agreement shows little, and RPBE has no dispersion, so it binds large fragments too weakly. A star marks what is adsorbed. Each fragment is alone in its cell on a clean face, where a film that grows is crowded and rough. Energies are electronic, with no zero-point energy unless they say so. The slab is Cu64, with its lowest 32 atoms held, in a cell of 0.90 nm² by 22.5 Å, with a dipole correction. Its k-mesh is 2×2 shifted for structures and 4×4 shifted for energies, which are extrapolated from a Gaussian smearing of 0.2 eV. Each energy had a search for lower electronic states. rev-vdW-DF2's also tested for a magnet, and the other methods have spin only where it found one. Free molecules and solids were relaxed in rev-vdW-DF2 too, in cells and meshes of their own, and each method has one cutoff for them and the slab. Atoms count as bonded within 1.22 times the sum of their covalent radii plus 0.1 Å, and hollows of different stacking aren't told apart. Wavenumbers are with the slab held still, so by the reduced mass the stretch of a bond to one of its atoms is too low, by up to about half where that atom is much the lighter.", "search": "The learned potential PET-MAD relaxed 112 starts, which were made by docking it at random sites. It then tried 64 changes to the lowest. Another learned potential relaxed 144 more starts. DFT relaxed 5 of the proposed structures.", "known_errors": ["Against 9 binding energies of H, O and small molecules on Ru, Rh and Ir, derived from measurements, the mean absolute error was 0.33 eV (29% of the mean size) in rev-vdW-DF2, 0.49 (43%) in r²SCAN+rVV10, 0.33 (29%) in optB88-vdW and 0.29 (25%) in RPBE. In rev-vdW-DF2, all of them were too strong. RPBE's error is mostly that of NH₃ and two alkanes, which it binds too weakly or not at all. In rev-vdW-DF2, 7 differences between them of over 0.2 eV (0.61 on average) were 25% off, and 100% had the right sign. So rev-vdW-DF2 missed our pass mark (0.2 eV and 25%, with differences under 50% off and 85% right in sign). Trends between faces are barely tested. No measured case had a halogen, a precursor or a large ligand, or was on Mo or a compound.", "In all 26 whole reactions that were checked against tabulated enthalpies (of metal halides, carbonyls and RuO₄), all four methods put the way from the gaseous precursor to the film too far uphill, by a mean 1.6 to 1.9 eV a molecule (47% to 57% of the mean size). Their spread doesn't show this error, and how it's shared among the steps is unknown.", "A random 75 early fragments were searched again, about three times as hard and from another seed. In rev-vdW-DF2 that found a state over 0.1 eV lower (3% of a mean formation energy) in 6 of them, by at most 0.8 eV. The larger ones among them had had about 50 to 65 starts on PET-MAD, where later ones have 112."], "first_starts_that_became_something_else_on_PET-MAD": {"AlI* + H* + I*": 13, "Al* + H* + 2 I*": 10, "AlI2* + H*": 5, "AlH* + 2 I*": 1, "others": 1}, "adsorption_energy_eV": {"reaction": "AlHI2(g) → AlHI2*", "rev-vdW-DF2": -2.22, "r²SCAN+rVV10": -2.75, "optB88-vdW": -2.16, "RPBE": -0.92, "range": "1.83 eV, 91% of their mean size (0.59 eV without RPBE)", "signs": "agree"}, "formation_energy_eV": {"reaction": "Al(solid) + 2 HI(g) → AlHI2* + 0.5 H2(g)", "rev-vdW-DF2": -3.65, "r²SCAN+rVV10": -4.2, "optB88-vdW": -3.8, "RPBE": -2.37, "range": "1.83 eV, 52% of their mean size (0.55 eV without RPBE)", "signs": "agree"}, "desorption": {"about": "Whole, by detailed balance with an ideal gas, assuming that every collision sticks with no barrier, on 15 sites a nm². It may react sooner. The adsorbate's atoms vibrate harmonically on a rigid slab, with imaginary modes and those under 50 cm⁻¹ raised to that, which understates the entropy of what is loosely bound.", "°C": [200, 300, 400], "rev-vdW-DF2_zero_point_change_on_adsorbing_eV": 0.0, "free_energy_of_adsorption_at_10_Pa_eV": {"rev-vdW-DF2": [-0.93, -0.67, -0.42], "r²SCAN+rVV10": [-1.45, -1.2, -0.94], "optB88-vdW": [-0.87, -0.61, -0.36], "RPBE": [0.37, 0.62, 0.88]}, "log10_rate_constant_per_s": {"rev-vdW-DF2": [-6.2, -2.3, 0.4], "r²SCAN+rVV10": [-11.8, -6.9, -3.5], "optB88-vdW": [-5.6, -1.7, 0.9], "RPBE": [7.6, 9.1, 10.2], "range": [19.4, 16.0, 13.7], "range_without_RPBE": [6.2, 5.2, 4.4]}}, "in_rev-vdW-DF2": {"bonded": "Al to 3 Cu; I to 3 Cu (×2)", "bonds_to_the_slab_Å": {"Al1–Cu(s)": [2.49, 2.52, 2.54], "I3–Cu(s)": [2.76, 2.79, 2.83], "I4–Cu(s)": [2.75, 2.9, 2.94]}, "own_bonds_Å": {"Al1–H2": 1.59, "Al1–I3": 2.97, "Al1–I4": 2.84}, "bader_charge_e": 0.22, "bader_charges_e": {"Al1": 1.67, "H2": -0.67, "I3": -0.36, "I4": -0.41}, "work_function_eV": {"clean": 5.02, "with_it": 4.8}, "d_band_centre_of_the_bonded_atoms_when_clean_eV": -2.44, "largest_move_of_a_slab_atom_Å": 0.05, "wavenumbers_cm-1": "23 34 42 58 72 77 138 168 248 445 460 1870", "poses_and_their_eV_above_it_on_the_structures_mesh": [["Al to 3 Cu; I to 3 Cu (×2)", 0.0], ["Al to 3 Cu; I to 3 Cu (×2)", 0.03], ["Al to 3 Cu; H to 1 Cu; I to 3 Cu", 0.19], ["Al to 3 Cu; H to 1 Cu; I to 3 Cu", 0.21]], "structure_Å": "Al1 0.00 0.00 2.05; H2 -0.01 0.62 3.51; I3 2.55 -1.49 2.38; I4 -1.47 -2.39 2.46; Cu(s) -1.34 -0.75 0.02; Cu(s) 1.23 -0.75 -0.02; Cu(s) -0.06 1.43 0.02; Cu(s) 2.50 -3.02 0.04; Cu(s) 3.81 -0.76 0.03; Cu(s) -0.06 -3.03 0.01; Cu(s) -2.63 -3.00 0.04"}, "run_times": ["a search for a fragment's poses with the learned potential PET-MAD (68 atoms): 300 s on 16 vCPUs (AMD EPYC).", "relaxations with a learned potential, and not DFT (68 atoms): 21 s on one shared H100.", "rev-vdW-DF2 relaxation of a slab, 6 runs (64 to 68 atoms): 33 to 120 s each on 16 vCPUs (AMD EPYC, Intel Xeon).", "rev-vdW-DF2 single point on a slab, with a search for lower electronic states, 3 runs (64 to 68 atoms): 61 to 385 s each on 16 vCPUs (AMD EPYC, Intel Xeon).", "r²SCAN+rVV10 single point on a slab, with a search for lower electronic states, 2 runs (64 to 68 atoms): 156 to 382 s each on 16 vCPUs (AMD EPYC, Intel Xeon).", "optB88-vdW single point on a slab, with a search for lower electronic states, 2 runs (64 to 68 atoms): 51 to 61 s each on 16 vCPUs (AMD EPYC).", "RPBE single point on a slab, with a search for lower electronic states, 2 runs (64 to 68 atoms): 42 to 47 s each on 16 vCPUs (AMD EPYC).", "rev-vdW-DF2 force constants of an adsorbate by finite differences in the DFT code (68 atoms): 276 s on 16 vCPUs (AMD EPYC)."]}